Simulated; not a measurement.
{"formula": "CaBeO2", "space_group": "P3_121", "property": "spin–orbit splittings at the band edges", "method": {"name": "r²SCAN with spin–orbit coupling", "program": "dft", "known_error": "In our tests on 11 semiconductors with no atom heavier than tellurium, r²SCAN's split-off energies were typically 5% under the measured ones (in Carrier and Wei, arXiv:cond-mat/0403409), while its gaps are usually too narrow, and its spin splittings have had only one test against measurement (Sakano et al., arXiv:1205.3005)."}, "notes": ["The bands, and so the gap, were made self-consistent with spin–orbit coupling, with no atom moved.", "The remaining notes are on the crystal's structure and ground state.", "The gap in r²SCAN is typically 20 to 30% too narrow, by our tests."], "values": {"r²SCAN_gap_without_the_coupling_eV": 5.87, "r²SCAN_gap_with_the_coupling_eV": 5.87, "valence_top_at": "K", "conduction_bottom_at": "Γ", "valence_spin_splitting_meV": 0, "conduction_spin_splitting_meV": 0, "conduction_spin_splitting_coefficient_α_eV_Å": "under 0.05"}, "structure": {"cell": {"a": 5.043, "c": 5.709}, "sites": [["Ca", "3a", 0.3486, 0, "1/3"], ["Be", "3b", 0.4397, 0, "5/6"], ["O", "6c", 0.1476, 0.7231, 0.9618]], "relaxed_in": "r²SCAN", "starting_structure": "a calculated one, made by putting other elements into a structure from the Materials Project or the Crystallography Open Database and relaxing it with the learned potential PET-OMat"}, "ground_state": {"method": "r²SCAN", "program": "dft", "energy_above_hull_meV_per_atom": 33, "magnetic_order": "none"}, "notes_on_the_results": {"notes": ["Without the coupling, neither edge is a threefold level that lies clear of the other bands, so no split-off energy is given.", "Spins at the valence edge: the band's two branches lie within 1 meV of each other. The edge is a valley away from the k-points at which time reversal makes them meet, so it has no linear coefficient.", "Spins at the conduction edge: the band's two branches lie within 1 meV of each other. Near Γ they have no splitting that is linear in k, or one with a coefficient under 0.05 eV Å."]}, "run_times": {"this_property": ["r²SCAN+SOC single point with band energies (12 atoms, 100 k-points, with a search for the band edges over many further k-points): 16 s on 16 vCPUs (Intel Xeon)."]}}